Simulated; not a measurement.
{"material": "amorphous Si₈₁B₁₉ oxynitride with 55% N", "family": "silicate glasses and oxynitrides", "design": {"base": "Si", "second": "B", "second_percent": 19, "third": null, "third_percent": 0, "fourth": null, "fourth_percent": 0, "nitrogen": 55}, "nominal_atomic_percent": {"B": 7.62, "N": 32.95, "O": 26.96, "Si": 32.48}, "method": "One cell of this glass, which learned potentials quenched from the melt and DFT then relaxed. One cell's values scatter about the glass's. Springs kept the hot anions from pairing. So fast a quench leaves more disorder than a real glass has, and the composition may really crystallise or unmix. VASP then calculated the cells in r²SCAN+rVV10 at one k-point, without spin. A cell counts as relaxed if no force is over 0.15 eV/Å. A learned potential proposes how the ions follow a strain or a field, and directions in which it slides are pinned. That can leave one cell's modulus a fifth too high. The moduli are Voigt's averages, an upper bound. Neighbours are counted within 1.32 times the cation's usual distance to its three nearest anions, and their means are over the cations. The mean bond length averages each kind of bond's median. The formation energy is from the elements' crystals and molecules, whose runs had their own cutoff and k-meshes, with no correction. The electrons' responses are plain r²SCAN's. The spectrum is of independent electrons on a finer mesh, with the empty bands raised by HSE06's shift. Tauc's line is fitted where α is 30,000 to 200,000 per cm, and no gap is given where it ends well below the cells' lowest transitions. The index is at 633 nm, from ε∞ in a finite field, with that spectrum's dispersion.", "check_against_measurements": {"summary": "Against measurements on dense films and bulk glasses of oxides and oxynitrides, this method's mean error, and its root-mean-square error in a change, were: density 1% low and 5% (45 cases); Young's modulus 18% low and 21% (29 cases); index 1% high and 3% (34 cases); dielectric constant κ 3% low and 37% (76 cases); Tauc gap 13% low and 23% (31 cases, and 1 with no value). Over amorphous materials of all sorts, they were 1% high and 2% for 50 bond lengths, and 1% high and 13% for 53 coordination numbers. No formation energy or thermal conductivity was compared.", "properties": {"density": {"bar": "met", "least_change_taken_as_resolved": "12%"}, "Young's modulus": {"bar": "missed, with an error in a change of 21% (23% among films), against a bar of 11% and 64% for predicting no change", "least_change_taken_as_resolved": "26%"}, "refractive index": {"bar": "missed, with an error in a change of 4.1% among films, against a bar of 3.5% and 19% for predicting no change", "least_change_taken_as_resolved": "7%"}, "dielectric constant κ": {"bar": "missed, with an error in a change of 37% (45% among films), against a bar of 15% and 90% for predicting no change", "least_change_taken_as_resolved": "57%"}, "Tauc gap": {"bar": "missed, with an error in a change of 23%, against a bar of 9% and 39% for predicting no change", "least_change_taken_as_resolved": "26%"}, "mean bond length": {"bar": "missed, with an error in a change of 2.7% among films, against a bar of 2% and 22% for predicting no change", "least_change_taken_as_resolved": "4%"}, "mean coordination number": {"bar": "missed, with an error in a change of 13% (15% among films), against a bar of 10% and 69% for predicting no change", "least_change_taken_as_resolved": "17%"}}}, "caution": "Some of these results are doubtful; see the notes after them.", "atoms_in_the_cell": {"B": 8, "N": 34, "O": 27, "Si": 33}, "density_g_per_cm3": 2.485, "youngs_modulus_gpa": 129.1, "mean_coordination": 3.756, "mean_bond_length_angstrom": 1.65, "formation_energy_ev_per_atom": -1.729, "bulk_modulus_gpa": 84.98, "shear_modulus_gpa": 51.773, "failures": [], "structure_from_the_learned_potential": {"cubic_cell_side_angstrom": 10.87, "positions_angstrom": {"B": [[9.89, 0.759, 1.132], [10.574, 6.021, 4.338], [1.075, 5.94, 0.223], [8.461, 7.947, 0.64], [8.42, 4.176, 8.005], [7.508, 1.296, 0.582], [4.512, 7.774, 0.149], [10.767, 1.779, 7.945]], "N": [[7.043, 4.468, 7.686], [5.326, 5.419, 5.532], [7.004, 5.571, 2.219], [2.338, 10.685, 10.278], [9.678, 6.55, 3.331], [10.027, 2.129, 0.312], [0.69, 8.763, 2.911], [4.341, 4.726, 8.336], [0.135, 4.849, 0.049], [7.631, 1.609, 10.06], [2.116, 0.006, 6.635], [3.212, 7.015, 3.383], [8.431, 0.448, 1.28], [1.69, 1.658, 4.293], [2.483, 8.42, 5.57], [0.556, 2.356, 6.863], [2.36, 10.741, 2.138], [0.73, 6.899, 4.813], [4.328, 1.675, 2.86], [8.83, 4.106, 9.441], [4.686, 6.536, 0.884], [8.928, 6.591, 0.491], [9.71, 6.592, 8.771], [5.413, 2.616, 9.146], [8.631, 8.447, 2.08], [10.602, 0.749, 2.533], [0.608, 0.758, 8.845], [0.562, 9.111, 8.7], [7.475, 9.88, 6.124], [7.551, 8.901, 0.087], [2.899, 5.633, 5.837], [3.359, 8.441, 0.8], [6.281, 10.386, 8.817], [10.728, 10.298, 0.573]], "O": [[10.489, 4.814, 4.903], [9.479, 1.912, 8.333], [1.737, 2.536, 0.033], [10.305, 10.555, 6.542], [5.162, 8.226, 9.942], [3.868, 3.116, 6.535], [1.995, 5.955, 1.239], [5.013, 3.941, 1.342], [3.791, 4.338, 3.629], [2.876, 2.067, 8.638], [4.601, 0.041, 0.688], [7.805, 4.198, 5.019], [0.546, 3.283, 2.357], [1.017, 7.026, 10.249], [6.319, 10.254, 2.427], [7.298, 7.852, 8.502], [7.873, 6.472, 6.35], [1.327, 6.777, 7.652], [9.463, 9.216, 4.475], [6.395, 1.272, 7.208], [9.824, 2.476, 4.51], [6.418, 1.766, 1.286], [9.335, 4.02, 7.005], [4.748, 9.886, 6.659], [9.53, 8.262, 6.906], [3.644, 10.62, 4.486], [6.365, 5.047, 10.336]], "Si": [[0.706, 10.364, 7.515], [9.057, 2.443, 9.817], [0.363, 7.398, 8.789], [3.19, 10.125, 0.753], [4.078, 2.974, 8.179], [8.444, 6.314, 2.157], [4.423, 3.312, 2.633], [6.436, 1.243, 8.873], [6.279, 10.47, 7.028], [0.682, 10.215, 10.005], [5.894, 5.342, 1.0], [9.544, 5.502, 10.123], [1.999, 1.397, 9.764], [9.355, 3.784, 5.389], [5.444, 0.665, 1.908], [3.228, 6.947, 1.668], [0.149, 2.095, 3.449], [9.891, 8.27, 3.279], [1.813, 6.888, 6.148], [1.798, 7.965, 4.005], [6.956, 5.158, 6.053], [9.045, 9.563, 6.011], [7.69, 9.837, 1.582], [5.912, 4.301, 8.984], [2.933, 0.762, 3.462], [3.333, 9.872, 5.904], [1.624, 1.522, 5.995], [0.696, 10.301, 2.09], [3.911, 5.796, 4.454], [4.124, 4.801, 6.649], [0.385, 3.243, 0.715], [6.593, 8.894, 9.532], [8.525, 7.248, 7.64]]}}, "structure_relaxed_by_dft": {"cubic_cell_side_angstrom": 10.869, "positions_angstrom": {"B": [[9.888, 0.77, 1.133], [10.571, 6.018, 4.336], [1.065, 5.957, 0.239], [8.442, 7.945, 0.663], [8.429, 4.181, 8.004], [7.522, 1.321, 0.589], [4.523, 7.765, 0.147], [10.776, 1.802, 7.928]], "N": [[7.052, 4.483, 7.69], [5.318, 5.398, 5.527], [7.014, 5.473, 2.225], [2.342, 10.683, 10.274], [9.684, 6.538, 3.314], [10.017, 2.142, 0.318], [0.693, 8.759, 2.904], [4.345, 4.713, 8.314], [0.126, 4.863, 0.067], [7.64, 1.598, 10.056], [2.137, 0.03, 6.63], [3.217, 7.039, 3.393], [8.434, 0.46, 1.282], [1.707, 1.671, 4.289], [2.458, 8.427, 5.59], [0.58, 2.384, 6.863], [2.36, 10.739, 2.131], [0.724, 6.897, 4.815], [4.329, 1.669, 2.86], [8.845, 4.105, 9.434], [4.715, 6.546, 0.915], [8.898, 6.578, 0.505], [9.693, 6.603, 8.776], [5.421, 2.62, 9.149], [8.658, 8.493, 2.071], [10.609, 0.756, 2.532], [0.626, 0.764, 8.837], [0.556, 9.117, 8.687], [7.487, 9.882, 6.145], [7.522, 8.893, 0.103], [2.888, 5.636, 5.831], [3.374, 8.444, 0.799], [6.288, 10.38, 8.826], [10.732, 10.292, 0.565]], "O": [[10.471, 4.818, 4.909], [9.487, 1.899, 8.324], [1.734, 2.542, 0.047], [10.324, 10.546, 6.52], [5.149, 8.196, 9.914], [3.816, 3.092, 6.534], [2.009, 5.968, 1.235], [4.967, 3.943, 1.308], [3.788, 4.366, 3.592], [2.885, 2.07, 8.663], [4.607, 0.049, 0.675], [7.806, 4.181, 5.025], [0.539, 3.295, 2.364], [0.982, 7.052, 10.27], [6.314, 10.256, 2.422], [7.285, 7.845, 8.497], [7.856, 6.481, 6.335], [1.321, 6.763, 7.669], [9.468, 9.185, 4.482], [6.367, 1.267, 7.215], [9.835, 2.472, 4.508], [6.419, 1.781, 1.283], [9.343, 4.01, 7.007], [4.751, 9.876, 6.664], [9.533, 8.256, 6.906], [3.639, 10.594, 4.476], [6.366, 5.058, 10.323]], "Si": [[0.722, 10.376, 7.504], [9.061, 2.44, 9.805], [0.349, 7.41, 8.792], [3.196, 10.127, 0.748], [4.081, 2.967, 8.186], [8.453, 6.221, 2.159], [4.41, 3.309, 2.615], [6.431, 1.239, 8.888], [6.276, 10.465, 7.038], [0.68, 10.221, 9.995], [5.891, 5.317, 0.995], [9.531, 5.509, 10.13], [1.997, 1.399, 9.776], [9.361, 3.767, 5.394], [5.447, 0.674, 1.901], [3.241, 6.959, 1.678], [0.163, 2.094, 3.452], [9.891, 8.264, 3.265], [1.796, 6.882, 6.158], [1.791, 7.972, 4.011], [6.952, 5.15, 6.049], [9.057, 9.559, 6.01], [7.696, 9.85, 1.584], [5.914, 4.303, 8.974], [2.935, 0.753, 3.458], [3.334, 9.871, 5.91], [1.667, 1.565, 6.001], [0.69, 10.299, 2.083], [3.905, 5.802, 4.447], [4.102, 4.787, 6.636], [0.378, 3.253, 0.721], [6.584, 8.88, 9.54], [8.514, 7.248, 7.633]]}}, "notes_on_the_results": {"known_limit": "Over the 6 cells of amorphous Si₈₁B₁₉ oxynitride with 55% N, 4 of the 46 B atoms have only two neighbours. The learned potential's fast quench often leaves such atoms, so boron's coordination here, and the properties that depend on it, needn't be a real glass's."}, "run_times": ["melt and quench on the learned potential PET-MAD-S 1.6 (with VASP's single points, to correct its pressure), 5 runs (97 to 102 atoms): 7,801 to 8,341 s each on 4 vCPUs (AMD EPYC).", "r²SCAN+rVV10 relaxation in VASP, 6 runs (97 to 102 atoms): 201 to 651 s each on 16 vCPUs (AMD EPYC, Intel Xeon).", "r²SCAN response to a field in VASP, 4 runs (97 to 102 atoms): 838 to 1,779 s each on 16 vCPUs (AMD EPYC).", "r²SCAN+rVV10 force constants in VASP, 4 runs (97 to 102 atoms): 229 to 517 s each on 16 vCPUs (AMD EPYC, Intel Xeon).", "r²SCAN+rVV10 elastic constants in VASP, 6 runs (97 to 102 atoms): 456 to 987 s each on 16 vCPUs (AMD EPYC, Intel Xeon).", "HSE06 levels in VASP, 4 runs (97 to 102 atoms): 104 to 179 s each on 16 vCPUs (AMD EPYC).", "r²SCAN optical spectrum in VASP, 4 runs (97 to 102 atoms): 259 to 570 s each on 16 vCPUs (AMD EPYC, Intel Xeon).", "melt and quench on the learned potential PET-MAD-S 1.6 (100 atoms): 8,391 s on 4 vCPUs (AMD EPYC)."]}